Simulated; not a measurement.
{"formula": "Zr2FeAg", "space_group": "P4/mmm", "property": "optical response and colour of a metal", "method": {"name": "r²SCAN", "program": "dft", "known_error": "In our tests on 21 metals, its reflectance near 633 nm missed the measured one by 4 percentage points in the median, but by 19 to 28 in copper, TiN and AuAl₂, and in an earlier test by 38 in VN."}, "notes": ["The spectrum is that of independent particles, without local fields or spin–orbit coupling. The free electrons' damping isn't calculated, but taken as 0.1 eV. The transitions between bands are smeared by 0.1 eV, and their lifetimes, which would smooth peaks and dips, are left out.", "A reflectance is a flat surface's at normal incidence, and the colour is that of its mirror reflection in daylight. They and ε are means over polarisations. The film is free-standing and has that mean ε, and the sunlight is AM1.5G. The sphere is far smaller than the wavelength, and a value for a range is a mean over photon energy. The dip is the lowest clear local minimum from 390 to 750 nm, and its place is only rough.", "r²SCAN puts the filled d bands of Ag too high, so any transitions from them begin too low, in a true metal by some tenths of an eV. These are the figures of the magnetic order that is given, and can change much with that order. The plasma energy and colour can be far off if the moments are false.", "The lowest plasmon is taken as the first energy at which ε₁ rises through zero with an ε₂ under 2, or under 5 if that zero is sharp. The strongest peak of energy loss can lie far higher. Over 8 eV ε₁ often grazes zero, so the plasmon can be many eV wide, and another zero could have counted. Its energy hasn't been tested against measurement.", "The remaining notes are on the crystal's structure and ground state.", "r²SCAN puts the magnetic metals Cr, Fe and Co too low in energy beside many of their compounds, so one that has been made can seem unstable, most of all where that element is among its competing phases.", "r²SCAN can give a metal moments that are too large, or that the real one lacks, and can choose the wrong order."], "values": {"unscreened_plasma_energy_of_free_electrons_eV": 4.16, "least_unscreened_plasma_energy_over_polarisations_eV": 3.28, "polarisation_of_plasmon_and_onset": "across c", "lowest_plasmon_eV": 13.06, "interband_onset_eV": null, "reflectance_percent": {"450 nm": 47, "550 nm": 51, "633 nm": 51, "650 nm": 50}, "permittivity_at_633_nm": {"ε1": 0.5, "ε2": 17}, "dip_in_reflectance": {"wavelength_nm": 390, "reflectance_percent": 44}, "interband_ε2": {"0.5 eV": 76, "0.75 eV": 49, "1 eV": 32, "1.25 eV": 26, "1.5 eV": 18, "2 eV": 17, "3 eV": 13, "5 eV": 8.1}, "colour_CIELAB": {"L*": 76, "a*": -2, "b*": 4, "C*": 4}, "sunlight_absorbed_by_an_opaque_piece_percent": 42, "daylight_through_a_10_nm_film_percent": 27, "width_of_hyperbolic_range_eV": 0.0, "absorption_of_a_small_sphere_in_water_um2_per_um3": {"400 to 700 nm": 17, "700 to 1350 nm": 6.4}, "mean_interband_ε2_from_800_to_2500_nm": 37}, "structure": {"cell": {"a": 3.236, "c": 7.049}, "sites": [["Zr", "2g", 0, 0, 0.2208], ["Fe", "1c", 0.5, 0.5, 0], ["Ag", "1d", 0.5, 0.5, 0.5]], "relaxed_in": "r²SCAN", "starting_structure": "a calculated one from the Alexandria database"}, "ground_state": {"method": "r²SCAN", "program": "dft", "energy_above_hull_meV_per_atom": 95, "magnetic_order": "antiferromagnetic"}, "notes_on_the_results": {"notes": ["The free electrons' plasma energy is 4.16 eV (4.5 across c and 3.3 along c). The plasmon is given for light polarised across c, where the crystal conducts best. That polarisation's ε₁ first rises through zero at 1.83 eV, but with an ε₂ of 17 that is too damped to count as a plasmon. The lowest zero that is sharp, or has little loss, is the plasmon at 13.06 eV.", "For light polarised across c, the ε₂ of the transitions between bands is already over 1 at 0.3 eV, the lowest energy that is looked at, so no onset is given. A clear window, in which it stays under 1 just above the plasmon, is looked for only where the plasmon lies under 5 eV.", "At 633 nm, depending on the polarisation, it reflects 52% across c and 48% along c, a contrast of 4 points.", "The absorption of a small sphere of it in water has no strong, clear peak between 0.5 and 5 eV, but rises to 63 μm² per μm³ by 5 eV. The sphere's plasmon needs ε₁ near −3.5 and a small ε₂.", "From 2.01 eV to 2.78 eV, ε₁ is negative for one polarisation and positive for another, and that is the widest of several such stretches. But to count as hyperbolic it has to be larger in size than ε₂ in both, and no such range is 0.05 eV wide. Within that stretch it comes nearest at 2.40 eV, where ε is −2.5 + 15i across c and 3.7 + 17i along c."]}, "run_times": {"this_property": ["r²SCAN single point with independent-particle optics (8 atoms, 1,452 k-points, 363-point k-mesh for the optics, 135 bands, k·p interpolation between the k-points, spin-polarised): 52 s on 16 vCPUs (AMD EPYC)."]}}